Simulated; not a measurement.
{"formula": "YbAc2Mg", "space_group": "Fm-3m", "property": "orbital make-up of the electronic states", "method": {"name": "r²SCAN, with Löwdin's projections of the states", "program": "our DFT code", "known_error": "In our tests on 61 crystals, our DFT code and VASP agreed within 0.05 eV on a centre and 1 point on a share nine times in ten, but another choice of orbitals often changes a share by 10 to 60% of itself, and typically moves a centre by 0.1 eV, or by 0.3 for an early metal's d and 0.7 for a metal's p."}, "notes": ["Our DFT code projects the states on free atoms' orbitals, made orthogonal by Löwdin's method, and our own script averages over energy, so counts and shares are approximate.", "A shell's centre is the mean energy of the middle 80% of its filled states, over all its element's atoms, and its marks are the means around their 10% and 90% points. Its count includes its share of the bonds, so a formally empty shell has one too.", "Energies are from the Fermi level, and states are counted down to −12 eV, or −17 for Yb 5d and Ac 6d. A shell may have gaps between its marks, so its centre is a mean and needn't be a level. Weight in a distant band can pull a mark far out, and the centre too.", "Densities of states are of both spins, and are converged to about 5%, except beside narrow peaks and in dips. Those at the Fermi level are averaged over about 0.1 eV, so beside a steep edge they take in its tail.", "The rest of the states lies in shells that aren't named, such as most elements' outer s, or in no orbital, as between the atoms. Most metals' empty p shells aren't projected on, so their neighbours' counts and shares take in part of that weight.", "The d shells of Yb and Ac are wide enough to take in part of the neighbours' states, so their weight in the filled states and at the Fermi level can be too high.", "The f shell of Ac is empty in the free atom, so its count is mixed in from other states, and its weight in the filled states and at the Fermi level depends much on the projection.", "These states are calculated without spin–orbit coupling, which would split Yb 4f.", "The remaining notes are on the crystal's structure and ground state.", "r²SCAN binds trivalent Yb too weakly, by about 0.6 eV for each Yb atom beyond its usual error, and divalent YbCl₂ by 0.4, in our tests against measurement. It also puts Yb's filled 4f levels too high, which narrows the gap of a compound of divalent Yb or closes it."], "caution": "The crystal's structure or ground state is in some doubt; see the notes after the results.", "structure": {"cell": {"a": 8.416}, "sites": [["Yb", "4a", 0, 0, 0], ["Ac", "8c", 0.25, 0.25, 0.25], ["Mg", "4b", 0.5, 0.5, 0.5]], "relaxed_in": "r²SCAN", "starting_structure": "a calculated one from the Alexandria database"}, "values": {"filled_shells": {"Yb 5d": {"electrons_per_atom": 1.7, "centre_eV": -1.45, "lower_mark_eV": -10.2, "upper_mark_eV": -0.3}, "Yb 4f": {"electrons_per_atom": 13.8, "centre_eV": -0.4, "lower_mark_eV": -0.5, "upper_mark_eV": -0.3}, "Ac 6d": {"electrons_per_atom": 2.5, "centre_eV": -1.1, "lower_mark_eV": -2.6, "upper_mark_eV": -0.3}, "Ac 5f": {"electrons_per_atom": 0.2, "centre_eV": -0.85, "lower_mark_eV": -2.3, "upper_mark_eV": -0.2}}, "states_at_the_fermi_level_per_eV_per_atom": 0.73, "mean_states_per_eV_per_atom_in_ranges_from_the_fermi_level": {"−1.5 to 0 eV": 3.31, "−0.3 to 0 eV": 1.22, "0 to 0.3 eV": 0.66, "0 to 1.5 eV": 1.12}, "shares_at_the_fermi_level_percent": {"Ac 6d": 51, "Yb 5d": 18, "Yb 4f": 13, "Ac 5f": 8, "the rest": 10}, "states_at_the_fermi_level_per_eV_per_atom_of_its_element": {"Yb 5d": 0.52, "Yb 4f": 0.39, "Ac 6d": 0.75, "Ac 5f": 0.12}}, "ground_state": {"method": "r²SCAN", "program": "our DFT code", "energy_above_hull_meV_per_atom": 0, "magnetic_order": "none"}, "notes_on_the_results": {"notes": ["Within 1.5 eV of the Fermi level the density of states, per eV and atom and averaged over about 0.1 eV, is highest (17.15) at −0.40 eV. It stays above half of that from −0.53 to −0.33 eV. Within 1.5 eV of the Fermi level it is lowest (0.42) at the lower end of that range.", "The remaining notes are on the crystal's structure and ground state.", "By learned potentials' estimate, a mixture with YbAc₉ (structure by analogy, space group Amm2), which is not calculated here, lies about 6 meV per atom below the lowest calculated mixture of competing phases. That is too little for an estimate to count, so the energy above the hull may be too low. The estimate rests on a structure that a learned potential relaxed, and DFT didn't.", "Spin–orbit coupling takes the ground state's density of states at the Fermi level from 0.73 to 1.18 per eV per atom. So large a change may come from a sharp peak, and is then unreliable."]}, "run_times": {"this_property": ["Our DFT code, r²SCAN single point with density of states (4 atoms, 7×7×7 k-mesh, 14×14×14 k-mesh for the density of states): 36 s on 4 vCPUs (Intel Xeon)."]}}